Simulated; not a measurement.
{"formula": "Pt2Sn", "space_group": "I4/mmm", "property": "electric field gradients and quadrupole couplings", "method": {"name": "r²SCAN", "program": "dft", "known_error": "These runs use's own PAW data, which differ from the ground state's."}, "notes": ["The gradients are for atoms at rest. Vzz is the tensor's principal value of largest size.", "Spin–orbit coupling is left out, which can move the gradients at and beside Pt and Sn. In our tests it moved some heavy elements' by next to nothing, and Bi's in Bi₂Se₃ by over half.", "We haven't compared a gradient at Pt with measurement, so the known error doesn't cover it."], "caution": "Some of these results are doubtful; see the notes after them.", "structure": {"cell": {"a": 3.961, "c": 7.372}, "sites": [["Pt", "4d", 0, 0.5, 0.25], ["Sn", "2a", 0, 0, 0]], "relaxed_in": "r²SCAN", "starting_structure": "a calculated one from the Alexandria database"}, "values": {"sites": {"Pt": {"Vzz_1e21_V_per_m2": 24.4, "asymmetry": 0.0, "Vzz_axis": "along c"}, "Sn": {"Vzz_1e21_V_per_m2": -10.0, "asymmetry": 0.0}}}, "ground_state": {"method": "r²SCAN", "program": "dft", "energy_above_hull_meV_per_atom": 58, "magnetic_order": "none"}, "notes_on_the_results": {"notes": ["By Löwdin's projections in the DFT code, Pt's d orbitals hold 9.09 electrons, and dxy + dx²−y² − (dxz + dyz)/2 − dz² is −0.04, with z along the axis of Vzz. These counts move charge from anions to cations, so they compare only between sites with like neighbours, and to about 0.03 electron. A positive imbalance makes Vzz more positive, but uneven p orbitals, which aren't counted, often outweigh it.", "The gradient at Pt is what is left of large parts that cancel.", "At Sn, a coarser mesh of k-points may change the gradient by up to a quarter, or by 0.04 × 10²¹ V/m² where it is small."]}, "run_times": {"this_property": ["r²SCAN single point with electric field gradients (3 atoms, 18,000 k-points): 65 s on 4 vCPUs (Intel Xeon).", "r²SCAN single point with electric field gradients on a coarser k-mesh as a check (3 atoms, 6,912 k-points): 58 s on 4 vCPUs (Intel Xeon).", "r²SCAN single point (3 atoms, 3,456 k-points): 17 s on 4 vCPUs (Intel Xeon).", "Together these used 9.3 vCPU-minutes."]}}